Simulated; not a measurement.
{"formula": "BN", "space_group": "P6_3mc", "property": "point defect", "of": {"defect": "P on N's site"}, "method": {"name": "r²SCAN supercell at one k-point, searched from several starting structures in PBEsol, corrected for its size, and set against HSE06's band edges", "program": "VASP 6.6.1, with our DFT code for the band edges and the permittivity, and pydefect 0.10.1 for the correction"}, "notes": ["Charges from +4 to −2 were calculated, in a supercell of 128 atoms whose images lie 9.8 Å apart. There, at one mean-value k-point, away from Γ, VASP relaxed 23 defect structures with PBEsol, and then, with r²SCAN, the best at each charge that the defect held. A relaxation stops, often at its first step in the second functional, once it is predicted to gain under 4 meV more in the first or 8 meV in the second, and that gain is counted. One that runs out of steps may have up to 50 meV left. The size correction (after Kumagai and Oba) uses a static permittivity of 6.7 to 7.2 by axis.", "The remaining notes are on the crystal's structure and ground state.", "The gap in r²SCAN is typically 20 to 30% too narrow, by our tests."], "caution": "Some of these results are doubtful; see the notes after them.", "structure": {"cell": {"a": 2.544, "c": 4.208}, "sites": [["B", "2b", "1/3", "2/3", 0], ["N", "2b", "1/3", "2/3", 0.3746]], "relaxed_in": "r²SCAN", "starting_structure": "a calculated one from the Materials Project"}, "values": {"host_band_gap_eV": 6.53, "stable_charges": [1, 0], "transition_levels": [{"charges": "+1/0", "above_valence_band_eV": 0.64, "below_conduction_band_eV": 5.89}], "formation_energy_with_fermi_level_at_valence_band_top_eV": {"+2": 5.11, "+1": 4.94, "0": 5.58}, "formation_energy_with_fermi_level_in_mid_gap_eV": 5.58, "growth_for_these_energies": {"favours_the_defect": "most", "chemical_potentials_from_elements_at_0_K_eV": {"P": 0.0, "N": -1.63}, "in_equilibrium_with": ["solid BP from the Materials Project"]}, "unpaired_electrons": {"+1": 1, "0": 0}, "capture_of_a_carrier": {"charge_before": 1, "captures": "electron", "zero_phonon_line_eV": 5.89, "relaxation_energy_eV": 0.36, "mean_phonon_energy_meV": 135, "huang_rhys_factor": 2.7, "classical_barrier_to_nonradiative_capture_eV": 21.33, "emission_peak_if_radiative_eV": 5.53, "emission_width_at_300_K_eV": 0.52}}, "ground_state": {"method": "r²SCAN", "program": "our DFT code", "energy_above_hull_meV_per_atom": 78, "magnetic_order": "none"}, "notes_on_the_results": {"notes": ["Aligned by the mean electrostatic potential, HSE06's valence-band top lies 0.69 eV below r²SCAN's, and its conduction-band bottom 0.12 eV above r²SCAN's, whose gap is 5.72 eV with the supercell's settings. Unless it is said below, a deep level stays put while those edges move, so its depth changes by that edge's shift.", "At a charge of 0, it has 4 B at 1.76 Å, where N had 4 B at 1.56 Å. At a charge of +1, with one unpaired electron and 30% of the atoms' spin on one P, one B and one N, it has 4 B at 1.76 to 1.81 Å, where N had 4 B at 1.56 Å.", "At a charge of +1 the defect can capture an electron from the conduction-band bottom, which frees 5.89 eV. The atoms then move, by 0.4 amu^½ Å in mass-weighted distance, and give 0.36 eV to phonons, so the emission peaks at 5.53 eV. Of that relaxation, 0.14 eV is the correction for the cell's size, mostly for the ions' polarisation beyond it. The motion and its forces are only those within the cell. By the forces that set off that motion, the phonons' mean energy is 135 meV, and so the Huang–Rhys factor is 2.7. That makes the band 0.52 eV wide at half its height in the cold, and 0.52 eV at 300 K. The two states' parabolas cross 21.3 eV up, which is the classical barrier to capture without light. Any error in HSE06's gap passes into these energies. Stiff modes rule the phonons' mean energy, so the Huang–Rhys factor is a lower bound. In our tests in GaN, this method's emission peaks were 0.15 to 0.9 eV too low.", "These numbers aren't settled, and are only for information. With the Fermi level at the valence-band top, the formation energy came out at 9.71 eV at a charge of +4.", "With the Fermi level at the valence-band top, the formation energy is 7.00 eV at a charge of +3. By these runs that charge is never stable, and in a larger cell the defect may not keep it.", "N₂ is taken as no richer than at 1000 K and 1 bar, and all else is at 0 K. The supercell's shape and volume were held, and the strain around this P reaches its images, so the formation energies may be too high or too low.", "At a charge of +2, where it isn't stable, the last carriers may be the band's own, which only so small a cell holds near the defect. The level (+1/0) lies inside r²SCAN's own valence band, and would leave the gap if it moved with that edge to HSE06's. An electron that might trap itself beside it wasn't sought. Only the nearest neighbours are listed, so longer bonds may be left out. HSE06 often makes so wide a gap too narrow, by a few tenths of an eV or, in the widest, by over 2 eV, so levels may lie further from one edge or both than is given, and one just inside the true gap may be missed. The edges' error also passes into the formation energies of charged states, and of those with a shallow or localised carrier.", "The remaining notes are on the crystal's structure and ground state.", "The crystal lies 78 meV per atom above another structure of this formula, a measured one (COD 9008997) in space group P6_3/mmc, whose strongest bonds, judged by their lengths, form layers."], "on_the_method": {"known_error": "This sort of defect wasn't checked systematically, but donors' levels deeper than 0.1 eV were 0.4 eV from measured ones on average, and anion vacancies' 0.6 eV; formation energies were 0.5 eV off for Schottky and Frenkel pairs, nearly all in halides, and a like calculation of neutral oxygen vacancies was 0.8 eV off."}}, "run_times": {"this_property": ["Our DFT code, r²SCAN single point (4 atoms, 486 k-points): 4 s on 4 vCPUs (AMD EPYC).", "Our DFT code, HSE06 single point with band energies, 2 runs (4 atoms, 320 k-points, bands at 1 k-point): 5 to 6 s each on 16 vCPUs (AMD EPYC).", "Our DFT code, r²SCAN single point with band energies (4 atoms, 1,008 k-points, bands at 4 k-points): 5 s on 4 vCPUs (AMD EPYC).", "Our DFT code, r²SCAN DFPT Γ-point phonons, permittivity and Born charges with their ground state (4 atoms, 486 k-points, further k-points of its own for the field's response): 9 s on 4 vCPUs (AMD EPYC).", "pydefect, finite-size charge corrections, 30 runs: 2 to 6 s each on 4 vCPUs (AMD EPYC), summing to 79 s.", "Its runs, timed or not, include those on the perfect crystal, and any on an element, but not those behind its hull of competing phases."]}}